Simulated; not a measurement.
{"formula": "Na2AgCeBr8", "space_group": "P-1", "property": "magnetic ground state among collinear orders", "method": {"name": "r²SCAN+rVV10", "program": "dft", "known_error": "On insulators without a U in our tests, it told rightly whether a magnet has a net moment or is an antiferromagnet in 124 of 135, missed measured ordered moments by 0.4 μB on average, and gave an order to 9 of 22 that really have none. Its competing phases and elements may have used any of our builds. Put on one zero, their energies agreed within 0.13 meV per atom in nine of ten, but about one magnetic run in fifty ended in another state."}, "notes": ["The moments are spins alone, and a site's is that within a sphere whose radius is about 0.4 of its atom's shortest bond.", "A label such as Br2 counts that element's sites, in the structure's order.", "r²SCAN leaves the 4f electron of trivalent Ce at the Fermi level, which can make an insulator a metal. A partly filled 4f shell has several states in r²SCAN, and a calculation can end in one that is up to 0.1 eV per atom above the lowest.", "Without a U, the gap in r²SCAN+rVV10 of a compound with moments on an open d shell can be several times too narrow."], "caution": "Some of these results are doubtful; see the notes after them.", "structure": {"cell": {"a": 6.654, "b": 7.976, "c": 8.204, "alpha": 87.16, "beta": 87.44, "gamma": 58.09}, "sites": [["Na", "2i", 0.5026, 0.4982, 0.2364], ["Ag", "1a", 0, 0, 0], ["Ce", "1b", 0, 0, 0.5], ["Br", "2i", 0.0205, 0.2583, 0.2714], ["Br", "2i", 0.0231, 0.2241, 0.7541], ["Br", "2i", 0.454, 0.7815, 0.9905], ["Br", "2i", 0.4878, 0.7574, 0.4892]], "relaxed_in": "r²SCAN+rVV10", "starting_structure": "a calculated one from the Alexandria database"}, "values": {"magnetic_order": "antiferromagnetic", "kind_of_order_is_decided_in_this_method": false, "net_moment_μB_per_formula_unit": 0.0, "site_moments_μB": {"Ag": [0.3, -0.3], "Ce": [0.04, -0.04], "Br2": [0.1, -0.1], "Br3": [0.13, -0.13]}, "list_of_orders": [{"order": "the ground state's order (spins opposed in none of the Ag–Ag pairs at 6.65 Å, all at 7.20 Å and none at 8.20 Å)", "energy_meV_per_magnetic_atom": -0.3}, {"order": "spins opposed in all of the Ag–Ag pairs at 6.65 Å, none at 7.20 Å and none at 8.20 Å", "energy_meV_per_magnetic_atom": -0.2}, {"order": "spins opposed in all of the Ag–Ag pairs at 6.65 Å, none at 7.20 Å and all at 8.20 Å", "energy_meV_per_magnetic_atom": -0.1}, {"order": "spins opposed in all of the Ag–Ag pairs at 6.65 Å, all at 7.20 Å and all at 8.20 Å", "energy_meV_per_magnetic_atom": -0.1}, {"order": "parallel spins", "energy_meV_per_magnetic_atom": 0}]}, "ground_state": {"method": "r²SCAN+rVV10", "program": "dft", "energy_above_hull_meV_per_atom": 36}, "notes_on_the_results": {"notes": ["By their coarse meshes of k-points, the list's energies can be several meV off.", "The lowest orders that were compared lie within 1 meV per magnetic atom of each other, so in this method the crystal would order only below about 10 K, if at all, unless other pairs of spins couple more strongly.", "The crystal's relaxation moved far from the starting structure.", "The magnetic order is undecided, since the lowest states are too close to rank with confidence. One of them has a net moment of 1.0 μB per formula unit, and the values are for another. Spins are parallel out to 6.65 Å, and opposed in all of the Ag–Ag pairs at 7.20 Å and in all at 7.98 Å. The spins form alternating (010) layers, 6.8 Å apart. With its spins parallel, the net moment is 1.00 μB per formula unit, which counts the spin outside the spheres too.", "This is the lowest state found from 13 collinear starts. The list's distances and energies, per Ag, are from rougher runs with fewer k-points, on the structure relaxed from parallel spins. With the full k-points, and relaxed only where that promised a gain, this state lies 0.3 meV per Ag below parallel spins. Relaxing this order promised next to no gain, so its structure is the one to which the parallel start relaxed. The gap depends on the order: in r²SCAN+rVV10 and on the same k-points, another state, with a net moment of 1.0 μB per formula unit, has a gap that is 0.06 eV narrower. The list leaves out further states, from −0.1 up.", "Its Ce comes out tetravalent, with no moment, which is doubtful in a compound without N, O, F or Cl: in our tests Ce was trivalent in all 30 such compounds that had a gap and a measured structure, though most of their formulas ask for that. So the real crystal, if it exists, may have moments on Ce, and then a narrower gap or none, whatever the method's usual error."]}}